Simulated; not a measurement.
{"formula": "Pd8GaSe2", "space_group": "P-1", "property": "Bader charges", "method": {"name": "r²SCAN, with Bader's analysis of the density", "program": "our DFT code", "known_error": "In our tests on over 100 crystals, our DFT code's and VASP's mean charges of an element differed by 0.01 e in the median, and by about 0.3 e at most, in perchlorates, where our DFT code's match a calculation with all the electrons."}, "notes": ["Sites are numbered by element in the order of the structure's list, and are given only where an element's atoms differ by 0.05 e or more.", "A Bader charge is not an oxidation state: in a salt it's usually smaller, and in an alloy it also counts how the atoms share the space.", "Our own script averages the atoms' charges, and gives any maximum of the density on a bond between two like atoms of a non-metal or metalloid to those atoms.", "Electrons between the atoms, as in an electride, count as an atom's unless the density has a maximum there."], "values": {"mean_charges_e": {"Pd": -0.06, "Ga": 0.71, "Se": -0.12}, "charges_of_unlike_sites_e": {"Pd1": -0.07, "Pd2": -0.04, "Pd3": 0.04, "Pd4": -0.17}, "mean_basin_volumes_Å3": {"Pd": 16.2, "Ga": 11.5, "Se": 15.9}}, "structure": {"cell": {"a": 4.186, "b": 6.385, "c": 7.426, "alpha": 113.06, "beta": 106.51, "gamma": 91.97}, "sites": [["Pd", "2i", 0.1121, 0.4523, 0.1768], ["Pd", "2i", 0.1804, 0.9673, 0.352], ["Pd", "2i", 0.3001, 0.7123, 0.6366], ["Pd", "2i", 0.4744, 0.1846, 0.9343], ["Ga", "1a", 0, 0, 0], ["Se", "2i", 0.2981, 0.3311, 0.6613]], "relaxed_in": "r²SCAN", "starting_structure": "a calculated one from the Alexandria database"}, "ground_state": {"method": "r²SCAN", "program": "our DFT code", "energy_above_hull_meV_per_atom": 47, "magnetic_order": "none"}, "run_times": {"this_property": ["Our DFT code, r²SCAN single point with Bader charges (11 atoms, 560 k-points): 33 s on 16 vCPUs (AMD EPYC)."]}}